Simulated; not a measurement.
{"formula": "NiNb2O6", "space_group": "P4_2/mnm", "property": "vacancy", "of": {"defect": "O vacancy", "charge": 0}, "method": {"name": "r²SCAN+U (U = 2.4 eV on Ni) supercell, relaxed in a fixed cell", "program": "dft", "known_error": ""}, "notes": ["Only the neutral defect was calculated, though in a crystal with a gap a charged one may cost less.", "An element's sites are numbered in the order in which the structure lists them.", "The remaining notes are on the crystal's structure and ground state.", "In our tests on oxides of divalent Mn or Ni, the gap in r²SCAN with a U was mostly too narrow, by up to 1.8 eV.", "r²SCAN+U can choose the wrong magnetic order, or give one to a crystal that really has none."], "structure": {"cell": {"a": 4.733, "c": 9.098}, "sites": [["Ni", "2a", 0, 0, 0], ["Nb", "4e", 0, 0, 0.3315], ["O", "4f", 0.3097, 0.3097, 0], ["O", "8j", 0.2976, 0.2976, 0.3262]], "relaxed_in": "r²SCAN+U (U = 2.4 eV on Ni)", "starting_structure": "a calculated one from the Materials Project"}, "values": {"formation_energy_with_its_atom_put_in_its_element_eV": null, "element_as": null, "change_of_net_moment_muB": null}, "ground_state": {"method": "r²SCAN+U", "program": "dft", "energy_above_hull_meV_per_atom": 30, "magnetic_order": "antiferromagnetic"}, "notes_on_the_results": {"notes": ["Its energy isn't settled. The crystal itself has a lower form, into which the defect lets it relax. With the atom put back, the supercell of 108 atoms relaxes to 6 meV per atom under the crystal, or 0.70 eV in all. There Nb has moved furthest, by 0.23 Å, and to within 0.1 Å the space group is P-1. In a supercell of 108 atoms that repeats every 10.3 Å, the calculation gave 5.71 eV for the vacancy on O2, against O₂'s fitted energy. The vacancy is set against the supercell relaxed without it, which lies 0.70 eV under the undistorted crystal. A lone vacancy's energy in this crystal may be very different, so nothing here counts as a value. A learned potential (PET-OMat) finds the crystal itself ready to distort, as DFT does, so DFT started from the undistorted crystal. Other minima weren't looked for, and one may be lower.", "The remaining notes are on the crystal's structure and ground state.", "The crystal lies 30 meV per atom above another structure of this formula, a measured one (COD 2002316) in space group Pbcn."]}, "run_times": {"this_property": ["The learned potential PET-OMat, relaxations of a supercell with a vacancy (107 atoms, 4 defect positions): 2.4 min on 16 vCPUs (AMD EPYC).", "r²SCAN+U relaxation in a fixed cell, 6 runs (8 k-points, spin-polarised): from 8 s (108 atoms, 6 steps) to 18 s (107 atoms, 17 steps) on one H100 GPU, summing to 85 s.", "r²SCAN+U relaxation in a fixed cell, 7 runs (107 atoms, 8 k-points, spin-polarised): from 3.4 min (11 steps) to 10 min (14 steps) on 16 vCPUs, summing to 46 min.", "r²SCAN+U single point, 2 runs (36 atoms, spin-polarised): 65 s (24 k-points) and 1.9 min (36 k-points) on 4 vCPUs (Intel Xeon).", "r²SCAN+U single point (107 atoms, 12 k-points, spin-polarised): 6 s on one H100 GPU.", "r²SCAN+U single point, 2 runs (12 k-points, spin-polarised): 2.3 min (108 atoms) and 2.8 min (107 atoms) on 16 vCPUs (AMD EPYC).", "Together these used 14 vCPU-hours and 91 s of an H100.", "Its runs, timed or not, include those on the perfect crystal, but not any shared ones behind its element's energy."]}}